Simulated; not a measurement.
{"formula": "Ba2Zn6Si3", "space_group": "P-62m", "property": "optical response and colour of a metal", "method": {"name": "r²SCAN", "program": "dft", "known_error": "In our tests on 21 metals, its reflectance near 633 nm missed the measured one by 4 percentage points in the median, but by 19 to 28 in copper, TiN and AuAl₂, and in an earlier test by 38 in VN."}, "notes": ["The spectrum is that of independent particles, without local fields or spin–orbit coupling. The free electrons' damping isn't calculated, but taken as 0.1 eV. The transitions between bands are smeared by 0.1 eV, and their lifetimes, which would smooth peaks and dips, are left out.", "A reflectance is a flat surface's at normal incidence, and the colour is that of its mirror reflection in daylight. They and ε are means over polarisations. The film is free-standing and has that mean ε, and the sunlight is AM1.5G. The sphere is far smaller than the wavelength, and a value for a range is a mean over photon energy.", "The lowest plasmon is taken as the first energy at which ε₁ rises through zero with an ε₂ under 2, or under 5 if that zero is sharp. The strongest peak of energy loss can lie far higher. Over 8 eV ε₁ often grazes zero, so the plasmon can be many eV wide, and another zero could have counted. Its energy hasn't been tested against measurement."], "structure": {"cell": {"a": 7.846, "c": 4.283}, "sites": [["Ba", "2c", "1/3", "2/3", 0], ["Zn", "3f", 0.1844, 0, 0], ["Zn", "3g", 0.7057, 0, 0.5], ["Si", "3g", 0.3468, 0, 0.5]], "relaxed_in": "r²SCAN", "starting_structure": "a calculated one from the Open Quantum Materials Database"}, "values": {"unscreened_plasma_energy_of_free_electrons_eV": 2.7, "least_unscreened_plasma_energy_over_polarisations_eV": 1.89, "polarisation_of_plasmon_and_onset": "along c", "lowest_plasmon_eV": 11.8, "interband_onset_eV": 0.4, "reflectance_percent": {"450 nm": 59, "550 nm": 53, "633 nm": 54, "650 nm": 52}, "permittivity_at_633_nm": {"ε1": 21, "ε2": 27}, "interband_ε2": {"0.5 eV": 6.5, "0.75 eV": 15, "1 eV": 16, "1.25 eV": 16, "1.5 eV": 12, "2 eV": 29, "3 eV": 19, "5 eV": 6.5}, "colour_CIELAB": {"L*": 79, "a*": 2, "b*": -4, "C*": 4}, "sunlight_absorbed_by_an_opaque_piece_percent": 50, "daylight_through_a_10_nm_film_percent": 16, "width_of_hyperbolic_range_eV": 0.13, "absorption_of_a_small_sphere_in_water_um2_per_um3": {"400 to 700 nm": 9.3, "700 to 1350 nm": 3.7}, "mean_interband_ε2_from_800_to_2500_nm": 15}, "ground_state": {"method": "r²SCAN", "program": "dft", "energy_above_hull_meV_per_atom": 49, "magnetic_order": "none"}, "notes_on_the_results": {"notes": ["The free electrons' plasma energy is 2.70 eV (1.9 across c and 3.8 along c). The plasmon is given for light polarised along c, where the crystal conducts best. That polarisation's ε₁ first rises through zero at 0.71 eV, but with an ε₂ of 8.3 that is too damped to count as a plasmon. The lowest zero that is sharp, or has little loss, is the plasmon at 11.80 eV.", "Up to 8 eV, the mean ε₂ of the transitions between bands has local peaks of 23 at 0.9 eV and 31 at 2.5 eV. For light polarised along c, the ε₂ of the transitions between bands first reaches 1 at 0.40 eV. A clear window, in which it stays under 1 just above the plasmon, is looked for only where the plasmon lies under 5 eV.", "At 633 nm, depending on the polarisation, it reflects 52% across c and 57% along c, a contrast of 5 points.", "The absorption of a small sphere of it in water has no strong, clear peak between 0.5 and 5 eV, but rises to 75 μm² per μm³ by 5 eV. The sphere's plasmon needs ε₁ near −3.5 and a small ε₂.", "From 0.50 eV to 0.63 eV the crystal is hyperbolic: ε₁ is negative for one polarisation and positive for another, and in both larger in size than ε₂. The loss matters least at 0.58 eV, where ε is 21 + 12i across c and −16 + 9.0i along c. Its lower end is set by the positive ε₁, and just beyond it ε is 12 + 12i across c. Its upper end is set by the negative ε₁, and just beyond it ε is −7.2 + 8.1i along c."]}, "run_times": {"this_property": ["r²SCAN single point with independent-particle optics (11 atoms, 360 k-points, 129 bands, k·p interpolation between the k-points): 76 s on 4 vCPUs (AMD EPYC)."]}}